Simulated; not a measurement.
{"formula": "C14H16N2O2", "space_group": "P2_1", "property": "spin–orbit splittings at the band edges", "method": {"name": "r²SCAN with spin–orbit coupling", "program": "dft", "known_error": "In our tests on 11 semiconductors with no atom heavier than tellurium, r²SCAN's split-off energies were typically 5% under the measured ones (in Carrier and Wei, arXiv:cond-mat/0403409), while its gaps are usually too narrow, and its spin splittings have had only one test against measurement (Sakano et al., arXiv:1205.3005)."}, "notes": ["The bands, and so the gap, were made self-consistent with spin–orbit coupling, with no atom moved.", "Coordinates of k are in the reciprocal axes of the conventional cell.", "The remaining notes are on the crystal's structure and ground state.", "In a crystal of molecules, the gap in r²SCAN+rVV10 was typically 35 to 45% narrower than by G₀W₀ in our tests."], "values": {"r²SCAN_gap_without_the_coupling_eV": 3.43, "r²SCAN_gap_with_the_coupling_eV": 3.43, "valence_top_at": "zone-boundary point k = (0, 0, 0.5)", "conduction_bottom_at": "zone-boundary point k = (0.5, 0.5, 0)", "valence_spin_splitting_meV": 0, "valence_spin_splitting_coefficient_α_eV_Å": "under 0.05", "conduction_spin_splitting_meV": 0}, "structure": {"cell": {"a": 5.934, "b": 8.93, "c": 11.38, "beta": 93.35}, "sites": [["C", "2a", 0.0226, 0, 0.3778], ["C", "2a", 0.0355, 0.3588, 0.6654], ["C", "2a", 0.0705, 0.3589, 0.2338], ["C", "2a", 0.1148, 0.7762, 0.2544], ["C", "2a", 0.1209, 0.5786, 0.5519], ["C", "2a", 0.1519, 0.0707, 0.7214], ["C", "2a", 0.1747, 0.9095, 0.7571], ["C", "2a", 0.1938, 0.5053, 0.204], ["C", "2a", 0.1988, 0.5263, 0.0716], ["C", "2a", 0.2406, 0.2928, 0.6366], ["C", "2a", 0.3226, 0.5134, 0.5219], ["C", "2a", 0.3807, 0.3717, 0.5635], ["C", "2a", 0.3793, 0.4452, 0.9026], ["C", "2a", 0.4683, 0.0697, 0.1342], ["H", "2a", 0.0898, 0.2715, 0.1685], ["H", "2a", 0.0728, 0.6887, 0.5191], ["H", "2a", 0.0942, 0.8189, 0.1635], ["H", "2a", 0.14, 0.3194, 0.3192], ["H", "2a", 0.1826, 0.0489, 0.3564], ["H", "2a", 0.2098, 0.4579, 0.8623], ["H", "2a", 0.2671, 0.8445, 0.6946], ["H", "2a", 0.2928, 0.7893, 0.2831], ["H", "2a", 0.2689, 0.9042, 0.8427], ["H", "2a", 0.2966, 0.0562, 0.0959], ["H", "2a", 0.3668, 0.5097, 0.2426], ["H", "2a", 0.4344, 0.5702, 0.4641], ["H", "2a", 0.4439, 0.3344, 0.8821], ["H", "2a", 0.4678, 0.6781, 0.8929], ["H", "2a", 0.4654, 0.0698, 0.2302], ["H", "2a", 0.4642, 0.8194, 0.4615], ["O", "2a", 0.0679, 0.6034, 0.0125], ["O", "2a", 0.3644, 0.4444, 0.0296], ["N", "2a", 0.0573, 0.6185, 0.2561], ["N", "2a", 0.3064, 0.1493, 0.6739]], "relaxed_in": "r²SCAN+rVV10", "starting_structure": "a measured one from the Crystallography Open Database"}, "ground_state": {"method": "r²SCAN+rVV10", "program": "dft", "energy_above_hull_meV_per_atom": 166, "magnetic_order": "none"}, "notes_on_the_results": {"notes": ["Without the coupling, neither edge is a threefold level that lies clear of the other bands, so no split-off energy is given.", "Spins at the valence edge: the band's two branches lie within 1 meV of each other. Near the zone-boundary point k = (0, 0, 0.5) they have no splitting that is linear in k, or one with a coefficient under 0.05 eV Å.", "Spins at the conduction edge: the band's two branches lie within 1 meV of each other. At the zone-boundary point k = (0.5, 0.5, 0) the level is fourfold, or nearly, so no one linear coefficient describes it.", "The remaining notes are on the crystal's structure and ground state.", "Its volume ends 6% smaller than in the measured structure from which it began. The calculation leaves out thermal and zero-point expansion."]}, "run_times": {"this_property": ["r²SCAN single point, 2 runs (68 atoms): 11 s (16 k-points) and 24 s (72 k-points) on 16 vCPUs (AMD EPYC).", "r²SCAN single point with band energies, 3 runs (68 atoms, 16 k-points): from 19 s (bands at 44 k-points) to 32 s (bands at 55 k-points) on 16 vCPUs (AMD EPYC), summing to 74 s.", "r²SCAN+SOC single point with band energies (68 atoms, 16 k-points, with a search for the band edges over many further k-points): 2.0 min on 16 vCPUs (AMD EPYC).", "Together these used 61 vCPU-minutes."]}}